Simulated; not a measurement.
{"formula": "Ta4Ni2C", "space_group": "Fd-3m", "property": "Bader charges", "method": {"name": "r²SCAN, with Bader's analysis of the density", "program": "our DFT code", "known_error": "In our tests on over 100 crystals, our DFT code's and VASP's mean charges of an element differed by 0.01 e in the median, and by about 0.3 e at most, in perchlorates, where our DFT code's match a calculation with all the electrons."}, "notes": ["Sites are numbered by element in the order of the structure's list, and are given only where an element's atoms differ by 0.05 e or more.", "A Bader charge is not an oxidation state: in a salt it's usually smaller, and in an alloy it also counts how the atoms share the space.", "Our own script averages the atoms' charges, and gives any maximum of the density on a bond between two like atoms of a non-metal or metalloid to those atoms.", "Electrons between the atoms, as in an electride, count as an atom's unless the density has a maximum there.", "The values leave out spin–orbit coupling."], "structure": {"origin_choice": 2, "cell": {"a": 11.615}, "sites": [["Ta", "16c", 0, 0, 0], ["Ta", "48f", 0.4418, 0.125, 0.125], ["Ni", "32e", 0.2051, 0.2051, 0.2051], ["C", "16d", 0.5, 0.5, 0.5]], "relaxed_in": "r²SCAN", "starting_structure": "a calculated one from the Materials Project"}, "values": {"mean_charges_e": {"Ta": 1.0, "Ni": -0.94, "C": -2.11}, "charges_of_unlike_sites_e": {"Ta1": 0.7, "Ta2": 1.1}, "mean_basin_volumes_Å3": {"Ta": 14.7, "Ni": 14.1, "C": 11.0}}, "ground_state": {"method": "r²SCAN", "program": "our DFT code", "energy_above_hull_meV_per_atom": 0, "magnetic_order": "none"}, "run_times": {"this_property": ["Our DFT code, r²SCAN single point with Bader charges (28 atoms, 6×6×6 k-mesh): 2.7 min on 4 vCPUs (AMD EPYC)."]}}